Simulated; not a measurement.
{"formula": "Nd3Ga3Ge2O10S3", "space_group": "P-62c", "property": "relaxed structure and ground state", "method": {"name": "revPBE", "program": "our DFT code", "in_general": "The crystal is relaxed with density functional theory in our DFT code, a plane-wave PAW code, using revPBE, a GGA functional, with spin. DFT starts from a learned potential's guess (PET-MAD or PET-OMat) where that lies near the starting structure, and from the starting structure too where the guess goes far. A few collinear magnetic orders are tried wherever a moment survives, and the relaxation keeps the starting symmetry unless such an order lowers it. All this is at 0 K, for perfectly ordered crystals, without zero-point energy, spin–orbit coupling, a Hubbard U or long-range dispersion forces.", "caveats": ["Holding 4f in the core can leave false steps in formation energy against La and Lu, which keep it in the valence. We haven't measured them in revPBE. A frozen 4f shell overstates the lanthanides' contraction. In our r²SCAN tests against measured cells, insulators' volumes were typically 2% too large with Pr or Nd and 1 to 2% too small with Dy to Tm, against 0.5% too large with Y, La or Lu.", "The starting structure is from Yan et al., Dalton Transactions, 2025, doi:10.1039/d5dt01100k, with one misprinted coordinate corrected.", "Our PAW files hold the 4f electrons of Nd in the core, as those of a trivalent ion, so its 4f moments and levels are left out unless a method treats that shell by name."]}, "notes": ["Nd is calculated as trivalent, with its 4f electrons held in the core, so their moment and levels are left out. Its PAW file is pslibrary's, regenerated by Quantum ESPRESSO 7.5's atomic code with an added f projector that was set by agreement with VASP.", "Holding 4f in the core can leave false steps in formation energy against La and Lu, which keep it in the valence. We haven't measured them in revPBE. A frozen 4f shell overstates the lanthanides' contraction. In our r²SCAN tests against measured cells, insulators' volumes were typically 2% too large with Pr or Nd and 1 to 2% too small with Dy to Tm, against 0.5% too large with Y, La or Lu."], "structure": {"cell": {"a": 10.266, "c": 7.465}, "sites": [["Nd", "6h", 0.0298, 0.3889, 0.25], ["Ga", "6g", 0.8114, 0, 0], ["Ge", "4f", "1/3", "2/3", 0.0065], ["O", "2c", "1/3", "2/3", 0.25], ["O", "6g", 0.1792, 0, 0], ["O", "12i", 0.1578, 0.5056, 0.5366], ["S", "6h", 0.026, 0.6977, 0.25]], "relaxed_in": "revPBE", "starting_structure": "a measured one, from a paper's table", "before_relaxation": {"space_group": "P-62c", "cell": {"a": 10.068, "c": 7.38}, "sites": [["Nd", "6h", 0.0252, 0.3821, 0.25], ["Ga", "6g", 0.8088, 0, 0], ["Ge", "4f", "1/3", "2/3", 0.0101], ["O", "2c", "1/3", "2/3", 0.25], ["O", "6g", 0.1778, 0, 0], ["O", "12i", 0.1594, 0.5029, 0.5357], ["S", "6h", 0.0183, 0.6896, 0.25]]}}, "values": {"volume_Å3_per_atom": 16.22, "density_g_per_cm3": 5.09, "formation_energy_eV_per_atom": -1.976, "band_gap_eV": 3.05, "magnetic_order_without_4f_moments": "none"}, "notes_on_the_results": {"notes": ["Relaxed Nd₃Ga₃Ge₂O₁₀S₃: space group P-62c, 42 atoms in the primitive cell, 16.22 Å³ per atom, 5.09 g/cm³", "Neighbours: Nd has 7 O at 2.37 to 2.99 Å and 2 S at 3.15 and 3.19 Å. Ga has 2 O at 1.89 Å (115° apart) and 2 S at 2.29 Å [GaO₂S₂ tetrahedron, angles 103 to 115°]. Ge has 4 O (3 at 1.76 and 1 at 1.82 Å) [GeO₄, with angles of 100 and 117°]. O1 has 2 Ge at 1.82 Å (180° apart) and 3 Nd at 2.99 Å. O2 has 2 Ga at 1.89 Å (125° apart) and 2 Nd at 2.75 Å. O3 has 1 Ge at 1.76 Å and 2 Nd at 2.37 and 2.48 Å. S has 2 Ga at 2.29 Å (109° apart) and 2 Nd at 3.15 and 3.19 Å. The shortest Ga–Ga distance is 3.35 Å, Nd–Ge 3.50 Å, Ge–Ge 3.64 Å, Nd–Ga 3.70 Å and Nd–Nd 3.77 Å.", "Formation energy: −1.976 eV per atom, from double hcp Nd (space group P6_3/mmc), α-Ga (space group Cmce), Ge (space group Fd-3m), O₂ molecules and orthorhombic S₈ (space group Fddd).", "Magnetism: no moments survive from a start with parallel spins. Nd's 4f moment is left out, since its 4f electrons are held in the core.", "Band gap (revPBE): 3.05 eV. Whether it is direct is left open, since the calculated cell is nearly 2 copies of a smaller one, whose bands it folds together."]}, "run_times": {"this_calculation": ["The learned potential PET-OMat, first guess at the structure, which DFT may not use (42 atoms): 10 s on 4 vCPUs (Intel Xeon).", "Our DFT code, revPBE single point, 2 runs (42 atoms): 59 s (80 k-points) and 3.8 min (36 k-points, spin-polarised) on 4 vCPUs (AMD EPYC).", "Our DFT code, revPBE relaxation (42 atoms, 36 k-points, 9 steps): 2.1 min on 16 vCPUs (AMD EPYC).", "Our DFT code, revPBE single point with band energies, 2 runs (42 atoms, 3×3×3 k-mesh): 22 s (bands at 12 k-points) and 77 s (bands at 24 k-points) on 16 vCPUs (AMD EPYC).", "Together these used 80 vCPU-minutes."]}}